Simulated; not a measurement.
{"formula": "Sr2(O2)F2", "space_group": "C2/m", "property": "surface energy and band edges", "of": {"face": "(0 0 1)", "termination": "F, with Sr at 0.88 Å beneath it as cut"}, "method": {"name": "r²SCAN on a slab, with HSE06 for the band edges that are marked so", "program": "dft", "known_error": "In our tests on ten faces, ionisation energies were on average 0.4 eV off in HSE06 and 0.8 in r²SCAN, and up to 1.1 and 1.7 too low (MgO), and seven faces' affinities 0.3 and 0.4 eV off on average, and up to 0.9 and 1.2; the surface energy is untested."}, "notes": ["The cut breaks 14.0 Sr–F (2.51 Å) bonds per nm², for the two new faces together.", "The slab is bare and stoichiometric. A learned potential (PET-OMat) chose its cut and starting positions, from which r²SCAN relaxed it, with its middle held. A reconstruction may have been missed.", "The remaining notes are on the crystal's structure and ground state.", "The gap in r²SCAN is typically 20 to 30% too narrow, by our tests."], "structure": {"cell": {"a": 6.43, "b": 4.43, "c": 6.546, "beta": 93.71}, "sites": [["Sr", "4i", 0.1983, 0, 0.7594], ["O", "4g", 0, 0.3318, 0], ["F", "4i", 0.1845, 0, 0.3753]], "relaxed_in": "r²SCAN", "starting_structure": "a calculated one from the Open Quantum Materials Database", "slab": {"atoms": 18, "thickness_A": 19.6, "surface_cell": {"a": 3.9, "b": 3.9, "gamma": 69.1}}}, "values": {"surface_energy_J_per_m2": 0.46, "ionisation_energy_eV": 4.85, "electron_affinity_eV": 1.35, "ionisation_energy_hse06_eV": 5.71, "electron_affinity_hse06_eV": 0.68, "gap_at_face_eV": 3.5, "tensile_surface_stress_averaged_over_directions_N_per_m": 1.3, "outer_atoms_move_out_from_slab_middle_A": {"F": -0.03}}, "ground_state": {"method": "r²SCAN", "program": "dft", "energy_above_hull_meV_per_atom": 22, "magnetic_order": "none"}, "run_times": {"this_property": ["The learned potential PET-OMat, first guess at the structure, which DFT may not use (6 atoms): 8 s on 4 vCPUs (Intel Xeon).", "The learned potential PET-OMat, screening and relaxations of candidate slabs, 3 runs (at most 128 atoms): from 30 s (1 face) to 3.0 min (13 faces) on 16 vCPUs, summing to 4.2 min.", "r²SCAN relaxation in a fixed cell (12 atoms, 25 k-points, cell with vacuum, 4 steps): 22 s on 4 vCPUs (Intel Xeon Platinum 8259CL).", "r²SCAN relaxation in a fixed cell, 5 runs (cell with vacuum): from 8 s (18 atoms, 25 k-points, 2 steps) to 20 s (36 atoms, 15 k-points, 4 steps) on 16 vCPUs (AMD EPYC), summing to 71 s.", "r²SCAN single point, 8 runs: from 7 s (6 atoms, 144 k-points) to 41 s (30 atoms, 8 k-points, cell with vacuum) on 4 vCPUs (Intel Xeon), summing to 2.6 min.", "r²SCAN single point, 4 runs (cell with vacuum): from 11 s (30 atoms, 18 k-points) to 19 s (36 atoms, 24 k-points) on 16 vCPUs (AMD EPYC), summing to 61 s.", "r²SCAN single point with band energies, 3 runs (cell with vacuum): from 9 s (18 atoms, 36 k-points, bands at 34 k-points) to 44 s (42 atoms, 18 k-points, bands at 35 k-points) on 16 vCPUs (AMD EPYC), summing to 83 s.", "r²SCAN single point with band energies, 2 runs (6 atoms, bands at 1 k-point): 6 s (63 k-points) and 7 s (108 k-points) on 4 vCPUs (Intel Xeon).", "HSE06 single point with band energies (6 atoms, 63 k-points, bands at 5 k-points): 9 s on 16 vCPUs (AMD EPYC).", "HSE06 single point, 3 runs (cell with vacuum): from 13 s (12 atoms, 16 k-points) to 48 s (30 atoms, 8 k-points) on 16 vCPUs, summing to 86 s.", "Together these used 2.7 vCPU-hours.", "These runs were for 3 cuts of its faces together."]}}